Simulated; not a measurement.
{"formula": "Cu(BF4)F", "space_group": "C2/c", "property": "dielectric response", "method": {"name": "r²SCAN finite displacements for the vibrations and the Born charges, by forces and Berry phases, and HSE06 perturbation theory for the electronic permittivity, at 0 K, in its magnetic order", "program": "dft", "known_error": "In our tests of this method on magnetic insulators in which HSE06 gave a value, most of them with a U, the electronic permittivity was typically 5% from the measured one (12 crystals, whose mean errors reached 10%), and the static one typically 7% (15, many measured at room temperature, whose mean errors reached 21%)."}, "notes": ["Perturbation theory here doesn't take r²SCAN with spin, so the electronic permittivity is HSE06's, on the same structure.", "The indices and the reflectance, at normal incidence, hold well below the gap and above the vibrations, and the polarisability is by Clausius and Mossotti's relation. A single permittivity is a mean over directions, and the single index and the reflectance follow from the mean electronic permittivity. The principal indices are listed lowest first, and the birefringence is their spread.", "Tensors have x along a and y in the plane of a and b, and a Born tensor is that of the atom at its site's listed position, with a row for each direction of the field. An element's sites are numbered in the structure's order.", "The listed frequencies are harmonic, at Γ and transverse, with each degenerate set given once. Stability away from Γ wasn't calculated.", "The remaining notes are on the crystal's structure and ground state.", "r²SCAN can choose the wrong magnetic order, or give one to a crystal that really has none."], "caution": "The crystal's structure or ground state is in some doubt; see the notes after the results.", "values": {"static_permittivity": 4.06, "electronic_permittivity": 1.96, "ionic_permittivity": 2.1, "refractive_index": 1.4, "principal_refractive_indices": [1.371, 1.386, 1.442], "birefringence": 0.07, "reflectance_below_the_gap": 0.028, "electronic_polarisability_Å3_per_formula_unit": 4.95, "static_permittivity_tensor": [[4.16, 0, 0.47], [0, 3.85, 0], [0.47, 0, 4.17]], "electronic_permittivity_tensor": [[1.9, 0, -0.06], [0, 1.92, 0], [-0.06, 0, 2.06]], "born_charges_e": [{"site": "Cu", "mean": 2.17, "tensor": [[1.98, -0.04, -0.32], [-0.18, 1.99, 0.09], [-0.19, -0.12, 2.53]]}, {"site": "B", "mean": 2.47, "tensor": [[2.36, 0, 0.38], [0, 2.57, 0], [-0.15, 0, 2.49]]}, {"site": "F1", "mean": -0.96, "tensor": [[-0.74, 0, 0.52], [0, -0.56, 0], [0.5, 0, -1.57]]}, {"site": "F2", "mean": -0.91, "tensor": [[-0.77, 0.26, 0.17], [0.33, -1.15, -0.41], [0.26, -0.43, -0.8]]}, {"site": "F3", "mean": -0.93, "tensor": [[-1.03, -0.34, -0.46], [-0.33, -0.85, -0.36], [-0.34, -0.31, -0.92]]}], "infrared_active_frequencies_cm-1": [71, 81, 125, 141, 149, 160, 205, 210, 239, 248, 347, 400, 445, 508, 516, 546, 606, 779, 971, 1038, 1080], "permittivity_that_each_adds": [0.05, 0.01, 0.03, 0.19, 0.21, 0.47, 0.0, 0.22, 0.09, 0.22, 0.0, 0.04, 0.01, 0.01, 0.0, 0.01, 0.14, 0.01, 0.13, 0.14, 0.13], "other_optical_frequencies_cm-1": [34, 76, 76, 116, 163, 173, 177, 285, 343, 373, 512, 517, 519, 580, 783, 968, 1008, 1123], "highest_polar_longitudinal_frequency_cm-1": 1190}, "structure": {"cell": {"a": 6.926, "b": 7.978, "c": 6.825, "beta": 114.98}, "sites": [["Cu", "4a", 0, 0, 0], ["B", "4e", 0, 0.3346, 0.25], ["F", "4e", 0, 0.9131, 0.25], ["F", "8f", 0.0899, 0.2307, 0.1419], ["F", "8f", 0.1593, 0.4329, 0.4001]], "relaxed_in": "r²SCAN", "starting_structure": "a calculated one from the Alexandria database"}, "ground_state": {"method": "r²SCAN", "program": "dft", "energy_above_hull_meV_per_atom": 0, "magnetic_order": "antiferromagnetic"}, "notes_on_the_results": {"notes": ["Of the 2.10 that the ions add to the mean permittivity, 0.47 comes from the vibration at 160 cm⁻¹ (kinetic energy 52% F and 43% Cu), 0.22 from that at 248 cm⁻¹ (68% Cu and 31% F) and 0.22 from that at 210 cm⁻¹ (82% F and 18% Cu). The lowest vibration that adds 0.1 or more is at 141 cm⁻¹ (61% F and 35% Cu), and adds 0.19. The polar vibrations' mean frequency, weighted by what each adds and taken over inverse squares, is 204 cm⁻¹. That leaves out those under 141 cm⁻¹, which together add only 0.09.", "The lowest optical vibration's kinetic energy is 96% F, and the highest one's 80% B and 20% F.", "The structure's symmetry forbids piezoelectricity.", "For comparison, the crystal was relaxed again and calculated wholly in PBEsol, with a U of 7 eV on Cu. Its volume there is 2.1% larger. Its gap on the k-mesh is then 3.44 eV. That gives a mean electronic permittivity of 2.11 and a static one of 4.47, with the lowest vibration at 41 cm⁻¹. That relaxation, and any run in PBEsol with phonons or Berry phases, count in this record's times, but not in its values.", "The remaining notes are on the crystal's structure and ground state.", "Learned potentials relaxed some other structures of this formula and put them higher, and DFT didn't calculate them, so one may still be lower.", "Without a U, the gap in r²SCAN of a compound with moments on an open d shell can be several times too narrow."]}, "run_times": {"this_property": ["r²SCAN finite-difference Γ-point phonons with their ground state (14 atoms, 100 k-points, spin-polarised): 4.1 min on 16 vCPUs (AMD EPYC).", "r²SCAN single point with Berry-phase polarisation, 24 runs (14 atoms, 180 k-points, spin-polarised): 15 to 29 s each on 16 vCPUs (AMD EPYC), summing to 9.6 min.", "HSE06 single point (14 atoms, 30 k-points, spin-polarised): 21 s on 16 vCPUs (AMD EPYC).", "HSE06 DFPT permittivity and Born charges with their ground state (14 atoms, 30 k-points, further k-points of its own for the field's response, spin-polarised): 4.5 min on 16 vCPUs (AMD EPYC).", "PBEsol+U single point, 4 runs (14 atoms, spin-polarised): from 9 s (32 k-points, light settings) to 15 s (63 k-points) on 4 vCPUs (AMD EPYC), summing to 47 s.", "PBEsol+U single point (14 atoms, 245 k-points, spin-polarised): 19 s on 16 vCPUs (AMD EPYC).", "PBEsol+U search for the lowest filling of the orbitals, 2 runs (14 atoms, 18 k-points, spin-polarised, light settings): 7 to 9 s each on 4 vCPUs (AMD EPYC).", "PBEsol+U relaxation (14 atoms, 63 k-points, spin-polarised, 7 steps): 15 s on 16 vCPUs (AMD EPYC).", "PBEsol+U single point with band energies, 2 runs (14 atoms, 245 k-points, spin-polarised): 21 s (bands at 58 k-points) and 25 s (bands at 182 k-points) on 16 vCPUs (AMD EPYC).", "PBEsol+U DFPT Γ-point phonons, permittivity and Born charges with their ground state (14 atoms, 63 k-points, further k-points of its own for the field's response, spin-polarised): 60 s on 16 vCPUs (AMD EPYC).", "Together these used 5.6 vCPU-hours."]}}